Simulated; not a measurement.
{"formula": "LiAl3", "space_group": "Pm-3m", "property": "surface energy and work function", "of": {"face": "(1 1 0)", "termination": "half a plane of Al, with LiAl at 1.41 Å beneath it as cut"}, "method": {"name": "r²SCAN on a slab", "program": "dft", "known_error": "In our r²SCAN tests, work functions were 0.2 eV too low on average and up to 0.7 (37 faces of 16 crystals), and five elements' mean surface energies within 21% of measurement; compounds' are untested."}, "notes": ["The surface stress is rough: in our test on one face of a metal, it went from 0.8 to 1.9 N/m with the mesh and the thickness.", "The cut leaves half of one plane on each side, and a face that ends in a whole plane can have very different values.", "The cut breaks 26.5 Al–Al (2.83 Å) and 26.5 Li–Al (2.83 Å) bonds per nm², for the two new faces together.", "The slab is bare and stoichiometric. A learned potential (PET-OMat) chose its cut and starting positions, from which r²SCAN relaxed it. A reconstruction may have been missed, and no other thickness was tried."], "values": {"surface_energy_J_per_m2": 0.94, "work_function_eV": 3.96, "tensile_surface_stress_averaged_over_directions_N_per_m": 0.9, "outer_atoms_move_out_from_slab_middle_A": {"Al": -0.18}}, "structure": {"cell": {"a": 4}, "sites": [["Li", "1a", 0, 0, 0], ["Al", "3c", 0, 0.5, 0.5]], "relaxed_in": "r²SCAN", "starting_structure": "a calculated one from the Materials Project", "slab": {"atoms": 48, "thickness_A": 17.0, "surface_cell": {"a": 5.66, "b": 8.0, "gamma": 90.0}}}, "ground_state": {"method": "r²SCAN", "program": "dft", "energy_above_hull_meV_per_atom": 12, "magnetic_order": "none"}, "notes_on_the_results": {"notes": ["Another cut of this face gives 0.99 J/m², as the mean of its two sides.", "Another cut of this face gives 0.94 J/m²."]}, "run_times": {"this_property": ["The learned potential PET-OMat, first guess at the structure, which DFT may not use (4 atoms): 10 s on 4 vCPUs (AMD EPYC).", "The learned potential PET-OMat, screening and relaxations of candidate slabs, 3 runs (at most 112 atoms): from 28 s (1 face) to 79 s (8 faces) on 16 vCPUs, summing to 2.6 min.", "r²SCAN relaxation in a fixed cell (28 atoms, 49 k-points, cell with vacuum, 4 steps): 11 s on 16 vCPUs (Intel Xeon).", "r²SCAN single point (28 atoms, 100 k-points, cell with vacuum): 11 s on 16 vCPUs (Intel Xeon).", "r²SCAN single point, 2 runs (4 atoms): 5 s (3,332 k-points) and 8 s (2,900 k-points) on 4 vCPUs (AMD EPYC).", "r²SCAN single point (8 atoms, 1,610 k-points): 3 s on one H100 GPU.", "r²SCAN relaxation in a fixed cell, 5 runs (cell with vacuum): from 8 s (16 atoms, 81 k-points, 4 steps) to 32 s (48 atoms, 35 k-points, 4 steps) on 16 vCPUs (AMD EPYC), summing to 93 s.", "r²SCAN single point, 3 runs: from 13 s (4 atoms, 3,220 k-points) to 28 s (16 atoms, 196 k-points, cell with vacuum) on 4 vCPUs (AMD EPYC), summing to 56 s.", "r²SCAN single point, 4 runs (cell with vacuum): from 20 s (24 atoms, 140 k-points) to 30 s (48 atoms, 70 k-points) on 16 vCPUs (AMD EPYC), summing to 99 s.", "Together these used 1.7 vCPU-hours and 3 s of an H100.", "These runs were for 6 cuts of its faces together."]}}